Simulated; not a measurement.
{"formula": "SrWON2", "space_group": "Pca2_1", "property": "spontaneous polarisation and its reversal", "method": {"name": "r²SCAN, by the Berry phase along a path from a relaxed non-polar structure, at 0 K", "program": "The DFT code, with our own scripts for that structure, the path, the branch and the barrier", "known_error": "In our tests on 22 ferroelectric phases, the polarisation at 0 K was typically 28% from the one measured at finite temperature and usually too high, by half or more in all five with barriers under 5 meV per atom. At worst it was 6.6 times the measured one in SrBi₂Ta₂O₉ and 3.5 times in Sn₂P₂S₆, or 1.9 and 2.3 times other published values, which we took up only after seeing those misses. No measurement tests the barrier or the field."}, "notes": ["The polarisation is the change from the reference, a non-polar structure halfway to the reversed crystal, on the one branch that the Berry phase follows over 6 points of a path from there to the crystal, which are interpolated and not relaxed. It is the charge that this route carries, and one that moves other atoms, or turns whole molecules, can give another size or the opposite sign.", "The reference was relaxed with its symmetry held, and is given with its own axes, origin and order of sites.", "The shifts of the crystal's sites run from the reference to the crystal, and are measured from the mean of the O atoms.", "The reference is the top of the path. Another route could be easier.", "The ideal field comes from the path's steepest slope of the energy against the polarisation, with the whole crystal turning over at once. Real crystals switch at far lower fields, by moving the walls between domains, if they don't break down first.", "The search went on to far references, which take a large shear, or a shift of over 1.2 Å for some atom or 0.56 Å as a root mean square.", "References were sought only in the crystal's primitive cell. An antipolar order that needs a larger cell wasn't tried, and could lie far lower, even below the crystal.", "The values leave out spin–orbit coupling.", "The remaining notes are on the crystal's structure and ground state.", "The gap in r²SCAN is typically 20 to 30% too narrow, by our tests."], "structure": {"cell": {"a": 5.558, "b": 5.577, "c": 8.393}, "sites": [["Sr", "4a", 0.2424, 0.2456, 0], ["W", "4a", 0.2363, 0.7381, 0.2396], ["O", "4a", 0.0441, 0.032, 0.2762], ["N", "4a", 0.0088, 0.4811, 0.7685], ["N", "4a", 0.2477, 0.7599, 0.0267]], "relaxed_in": "r²SCAN", "starting_structure": "a calculated one from the Open Quantum Materials Database"}, "values": {"spontaneous_polarisation_μC_per_cm2": 88.9, "switching_barrier_upper_bound_meV_per_atom": 31.7, "polar_well_depth_upper_bound_meV_per_atom": 31.7, "ideal_switching_field_upper_bound_MV_per_cm": 7.3, "its_components_along_the_axes_μC_per_cm2": {"c": -88.9}, "quanta_between_branches_μC_per_cm2": {"c": 51.7}, "shifts_along_the_polarisation_Å": {"Sr": 0.22, "W": 0.31, "O": 0.0, "N1": 0.06, "N2": 0.0}, "reference_band_gap_eV": 0.43, "reference_energy_above_the_crystal_meV_per_atom": 31.7, "reference_structure": {"space_group": "Pbcm", "cell": {"a": 5.686, "b": 5.691, "c": 7.894}, "sites": [["Sr", "4c", 0.2329, 0.25, 0], ["W", "4d", 0.2655, 0.7188, 0.25], ["O", "4d", 0.0273, 0.0363, 0.25], ["N", "4c", 0.7573, 0.25, 0], ["N", "4d", 0.4769, 0.4833, 0.25]]}}, "ground_state": {"method": "r²SCAN", "program": "dft", "energy_above_hull_meV_per_atom": 6, "magnetic_order": "none"}, "notes_on_the_results": {"notes": ["The path has a gap at every point that was calculated.", "Another reference, in space group Pmma, lies 52.8 meV per atom above the crystal. It gives no polarisation, since it has no gap, or one under 0.15 eV, in r²SCAN (whose gaps are usually too narrow).", "A far one, in space group P4_2/mcm, lies 105 meV per atom above the crystal. It gives no polarisation, since it has no gap, or one under 0.15 eV, in r²SCAN (whose gaps are usually too narrow).", "The remaining notes are on the crystal's structure and ground state.", "The crystal lies 6 meV per atom above another structure of this formula, one from OQMD in space group P1."]}, "run_times": {"this_property": ["r²SCAN relaxation, 3 runs (20 atoms, 36 k-points): from 34 s (9 steps) to 71 s (19 steps) on 4 vCPUs (Intel Xeon), summing to 2.4 min.", "r²SCAN relaxation, 6 runs (20 atoms): from 6 s (72 k-points, 2 steps) to 57 s (350 k-points, 5 steps) on 16 vCPUs, summing to 2.8 min.", "r²SCAN single point (20 atoms, 150 k-points): 32 s on 4 vCPUs (Intel Xeon).", "r²SCAN single point, 2 runs (20 atoms): 16 s (280 k-points) and 21 s (350 k-points) on 16 vCPUs (Intel Xeon).", "r²SCAN single point with band energies, 2 runs (20 atoms, 96 k-points): 17 s (bands at 114 k-points) and 22 s (bands at 24 k-points) on 16 vCPUs (Intel Xeon).", "r²SCAN single point with Berry-phase polarisation, 6 runs (20 atoms, 144 k-points): 45 to 72 s each on 4 vCPUs (Intel Xeon), summing to 6.3 min.", "The learned potential PET-OMat, screening of polarisation-switching paths (20 atoms, 2 paths): 18 s on 4 vCPUs (AMD EPYC).", "Together these used 1.7 vCPU-hours."]}}